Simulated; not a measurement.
{"formula": "NbIn", "space_group": "I4/mmm", "property": "Bader charges", "method": {"name": "r²SCAN, with Bader's analysis of the density", "program": "our DFT code", "known_error": "In our tests on over 100 crystals, our DFT code's and VASP's mean charges of an element differed by 0.01 e in the median, and by about 0.3 e at most, in perchlorates, where our DFT code's match a calculation with all the electrons."}, "notes": ["A Bader charge is not an oxidation state: in a salt it's usually smaller, and in an alloy it also counts how the atoms share the space.", "Our own script averages the atoms' charges, and gives any maximum of the density on a bond between two like atoms of a non-metal or metalloid to those atoms.", "Electrons between the atoms, as in an electride, count as an atom's unless the density has a maximum there."], "values": {"mean_charges_e": {"Nb": 0.29, "In": -0.29}, "mean_basin_volumes_Å3": {"Nb": 18.1, "In": 24.5}}, "structure": {"cell": {"a": 9.988, "c": 3.418}, "sites": [["Nb", "8i", 0.3428, 0, 0], ["In", "8h", 0.3414, 0.3414, 0]], "relaxed_in": "r²SCAN", "starting_structure": "a calculated one from the Alexandria database"}, "ground_state": {"method": "r²SCAN", "program": "our DFT code", "energy_above_hull_meV_per_atom": 61, "magnetic_order": "none"}, "run_times": {"this_property": ["Our DFT code, r²SCAN single point with Bader charges (8 atoms, 648 k-points): 35 s on 4 vCPUs (AMD EPYC)."]}}